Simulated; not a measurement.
{"formula": "As2O5", "space_group": "P4_12_12", "property": "surface energy and band edges", "of": {"face": "(1 0 1)", "termination": "As, with O at 0.17 Å and O at 0.26 Å beneath it as cut"}, "method": {"name": "r²SCAN on a slab, with HSE06 for the band edges that are marked so", "program": "dft", "known_error": "In our tests on ten faces, ionisation energies were on average 0.4 eV off in HSE06 and 0.8 in r²SCAN, and up to 1.1 and 1.7 too low (MgO), and seven faces' affinities 0.3 and 0.4 eV off on average, and up to 0.9 and 1.2; the surface energy is untested."}, "notes": ["The band edges given are the crystal's own.", "Broken As–O bonds may be left dangling, and a face that rebonds can have a far lower energy and other band edges.", "The surface stress is rough: in our test on one face of a metal, it went from 0.8 to 1.9 N/m with the mesh and the thickness.", "The cut breaks 9.5 As–O (1.79 to 1.85 Å) bonds per nm², for the two new faces together.", "The slab is bare and stoichiometric. A learned potential (PET-OMat) chose its cut and starting positions, from which r²SCAN relaxed it, with its middle held. A reconstruction may have been missed.", "The remaining notes are on the crystal's structure and ground state.", "A measured crystal that otherwise matches it is reported with a distortion to a lower symmetry, which the calculated one lacks.", "The gap in r²SCAN is typically 20 to 30% too narrow, by our tests."], "caution": "Some of these results are doubtful; see the notes after them.", "values": {"surface_energy_J_per_m2": 1.21, "ionisation_energy_eV": 8.45, "electron_affinity_eV": 6.01, "ionisation_energy_hse06_eV": 9.32, "electron_affinity_hse06_eV": 5.63, "work_function_eV": 8.26, "gap_at_face_eV": 0.0, "tensile_surface_stress_averaged_over_directions_N_per_m": 0.3, "outer_atoms_move_out_from_slab_middle_A": {"As": -0.04}}, "structure": {"cell": {"a": 8.609, "c": 4.634}, "sites": [["As", "4a", 0.0978, 0.0978, 0], ["As", "4a", 0.7159, 0.7159, 0], ["O", "4a", 0.4444, 0.4444, 0], ["O", "8b", 0.0244, 0.7552, 0.6742], ["O", "8b", 0.1554, 0.264, 0.7692]], "relaxed_in": "r²SCAN", "starting_structure": "a measured one from the Crystallography Open Database", "slab": {"atoms": 140, "thickness_A": 20.4, "surface_cell": {"a": 8.61, "b": 9.78, "gamma": 90.0}}}, "ground_state": {"method": "r²SCAN", "program": "dft", "energy_above_hull_meV_per_atom": 0, "magnetic_order": "none"}, "notes_on_the_results": {"notes": ["Relaxing moves O atoms by up to 1.2 Å, so the values are of a face that has rearranged, and may no longer end as it was cut.", "The face has states of its own at the Fermi level. Moments or a larger reconstruction could open a gap and lower the energy.", "HSE06 was run on a mesh that is coarse for a slab with no gap, so its band edges are less sure."]}, "run_times": {"this_property": ["The learned potential PET-OMat, first guess at the structure, which DFT may not use (28 atoms): 11 s on 4 vCPUs (AMD EPYC).", "The learned potential PET-OMat, screening and relaxations of candidate slabs, 4 runs: from 2.7 min (at most 128 atoms, 1 face) to 12 min (at most 128 atoms, 9 faces) on 16 vCPUs (AMD EPYC), summing to 31 min.", "r²SCAN relaxation in a fixed cell, 10 runs (cell with vacuum): from 25 s (56 atoms, 8 k-points, 6 steps) to 6.5 min (140 atoms, 20 k-points, 8 steps) on 16 vCPUs (AMD EPYC), summing to 25 min.", "r²SCAN single point, 12 runs: from 23 s (56 atoms, 15 k-points, cell with vacuum) to 6.8 min (168 atoms, 30 k-points, cell with vacuum) on 16 vCPUs (AMD EPYC), summing to 27 min.", "r²SCAN single point, 3 runs: from 18 s (28 atoms, 45 k-points) to 51 s (56 atoms, 6 k-points, cell with vacuum) on 4 vCPUs (AMD EPYC), summing to 1.9 min.", "r²SCAN single point with band energies, 3 runs (cell with vacuum): from 1.7 min (84 atoms, 15 k-points, bands at 22 k-points) to 7.2 min (140 atoms, 42 k-points, bands at 14 k-points) on 16 vCPUs (AMD EPYC), summing to 11 min.", "r²SCAN single point with band energies (28 atoms, 45 k-points, bands at 1 k-point): 19 s on 4 vCPUs (AMD EPYC).", "HSE06 single point (28 atoms, 45 k-points): 35 s on 16 vCPUs (AMD EPYC).", "HSE06 single point, 4 runs (cell with vacuum): from 77 s (56 atoms, 6 k-points) to 13 min (112 atoms, 6 k-points) on 16 vCPUs (AMD EPYC), summing to 27 min.", "Together these used 33 vCPU-hours.", "These runs were for 4 cuts of its faces together."]}}